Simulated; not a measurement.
{"material": "amorphous Sn₇₃W₁₉In₈ oxide", "family": "amorphous oxide semiconductors", "design": {"base": "Sn", "second": "W", "second_percent": 19, "third": "In", "third_percent": 8, "fourth": null, "fourth_percent": 0}, "nominal_atomic_percent": {"In": 2.54, "O": 68.25, "Sn": 23.17, "W": 6.03}, "method": "One cell of this glass, which learned potentials quenched from the melt and DFT then relaxed. One cell's values scatter about the glass's. Springs kept the hot anions from pairing. So fast a quench leaves more disorder than a real glass has, and the composition may really crystallise or unmix. VASP then calculated the cells in r²SCAN+rVV10 at one k-point, without spin. A cell counts as relaxed if no force is over 0.15 eV/Å. A learned potential proposes how the ions follow a strain or a field, and directions in which it slides are pinned. That can leave one cell's modulus a fifth too high. The moduli are Voigt's averages, an upper bound. Neighbours are counted within 1.32 times the cation's usual distance to its three nearest anions, and their means are over the cations. The mean bond length averages each kind of bond's median. The formation energy is from the elements' crystals and molecules, whose runs had their own cutoff and k-meshes, with no correction. The electrons' responses are plain r²SCAN's. ε∞ is from our DFT code, by perturbation theory on a 3×3×3 mesh, with the cells as VASP had relaxed them. The ions' part of κ is VASP's, with Born charges from a finite field at one k-point. The spectrum is VASP's, of independent electrons on a 3×3×3 mesh, with the empty bands raised by HSE06's shift. Tauc's line is fitted where α is 30,000 to 200,000 per cm, and no gap is given where it ends well below the cells' lowest transitions. The index is at 633 nm, from our DFT code's ε∞, with that spectrum's dispersion.", "check_against_measurements": {"summary": "Against measurements on dense films and bulk glasses of oxides and oxynitrides, this method's mean error, and its root-mean-square error in a change, were: density 1% low and 5% (45 cases); Young's modulus 18% low and 21% (29 cases); index 1% high and 3% (34 cases); dielectric constant κ 3% low and 37% (76 cases); Tauc gap 13% low and 23% (31 cases, and 1 with no value). Over amorphous materials of all sorts, they were 1% high and 2% for 50 bond lengths, and 1% high and 13% for 53 coordination numbers. No formation energy or thermal conductivity was compared. Those cases had ε∞ from VASP's finite field at one k-point, so the index and κ with our DFT code's ε∞ haven't been compared with measurements.", "properties": {"density": {"bar": "met", "least_change_taken_as_resolved": "12%"}, "Young's modulus": {"bar": "missed, with an error in a change of 21% (23% among films), against a bar of 11% and 64% for predicting no change", "least_change_taken_as_resolved": "26%"}, "refractive index": {"bar": "missed, with an error in a change of 4.1% among films, against a bar of 3.5% and 19% for predicting no change", "least_change_taken_as_resolved": "7%"}, "dielectric constant κ": {"bar": "missed, with an error in a change of 37% (45% among films), against a bar of 15% and 90% for predicting no change", "least_change_taken_as_resolved": "57%"}, "mean bond length": {"bar": "missed, with an error in a change of 2.7% among films, against a bar of 2% and 22% for predicting no change", "least_change_taken_as_resolved": "4%"}, "mean coordination number": {"bar": "missed, with an error in a change of 13% (15% among films), against a bar of 10% and 69% for predicting no change", "least_change_taken_as_resolved": "17%"}}}, "atoms_in_the_cell": {"In": 4, "O": 70, "Sn": 23, "W": 6}, "density_g_per_cm3": 6.657, "youngs_modulus_gpa": 112.123, "mean_coordination": 5.848, "mean_bond_length_angstrom": 2.051, "formation_energy_ev_per_atom": -1.838, "static_dielectric_constant": 14.034, "refractive_index": 2.094, "tauc_gap_ev": 3.205, "bulk_modulus_gpa": 89.934, "shear_modulus_gpa": 43.384, "electronic_dielectric_constant": 4.19, "hse06_gap_between_levels_at_gamma_ev": 2.932, "failures": [], "structure_from_the_learned_potential": {"cubic_cell_side_angstrom": 11.079, "positions_angstrom": {"In": [[6.697, 2.918, 3.217], [6.347, 0.17, 0.592], [1.171, 10.15, 0.762], [10.514, 8.918, 4.425]], "O": [[1.766, 6.512, 3.331], [7.463, 10.329, 10.258], [1.547, 2.467, 8.442], [9.992, 9.877, 6.217], [9.092, 2.954, 9.289], [0.585, 4.505, 2.351], [7.773, 10.19, 2.399], [8.227, 1.506, 0.821], [8.618, 7.953, 0.718], [6.98, 9.644, 5.3], [10.684, 10.858, 3.634], [2.838, 2.51, 3.269], [9.853, 6.074, 2.988], [1.833, 1.049, 5.467], [5.938, 7.677, 10.208], [1.517, 4.995, 9.68], [10.583, 1.635, 6.846], [4.182, 3.468, 9.505], [6.644, 5.404, 9.068], [4.564, 9.738, 4.224], [7.097, 2.031, 7.419], [3.371, 9.206, 7.002], [0.224, 7.073, 5.564], [9.756, 10.807, 8.929], [4.464, 9.594, 9.724], [4.021, 6.081, 7.852], [8.303, 8.078, 9.19], [6.21, 7.593, 3.816], [4.572, 1.069, 11.01], [1.236, 10.565, 7.673], [8.392, 3.725, 2.248], [6.112, 8.132, 6.967], [0.23, 4.238, 7.067], [8.686, 7.215, 6.42], [5.191, 3.997, 7.259], [2.422, 2.468, 0.202], [3.628, 7.088, 5.198], [10.299, 5.895, 8.617], [5.415, 0.721, 5.431], [2.091, 0.473, 2.05], [5.277, 3.372, 1.752], [5.723, 9.279, 1.351], [4.449, 5.745, 10.732], [2.789, 4.278, 5.684], [5.499, 0.939, 2.443], [7.891, 1.266, 3.785], [6.503, 5.959, 5.652], [1.743, 9.007, 4.521], [10.202, 10.655, 0.781], [10.581, 2.094, 2.635], [4.362, 5.063, 3.706], [5.983, 10.654, 7.809], [6.835, 3.331, 10.648], [2.785, 9.076, 1.547], [8.845, 5.082, 10.997], [1.351, 7.926, 7.964], [4.221, 7.177, 1.976], [0.058, 8.427, 2.327], [2.142, 11.001, 10.053], [2.58, 7.856, 10.189], [6.709, 6.253, 1.35], [4.121, 1.546, 7.698], [0.688, 3.342, 4.528], [2.926, 4.763, 1.617], [0.093, 8.722, 10.305], [10.837, 3.318, 10.953], [8.582, 8.08, 3.996], [9.213, 4.582, 5.163], [5.772, 3.207, 5.065], [0.467, 6.281, 0.517]], "Sn": [[2.606, 9.439, 8.864], [2.384, 4.438, 3.629], [1.424, 2.754, 6.391], [4.893, 5.328, 1.686], [4.639, 5.241, 5.716], [9.995, 3.907, 3.466], [9.279, 0.566, 2.349], [7.616, 6.57, 10.518], [10.962, 3.793, 8.988], [3.178, 1.687, 9.538], [10.083, 5.774, 6.502], [2.041, 7.835, 6.124], [1.13, 1.246, 3.626], [6.42, 10.891, 3.829], [0.778, 6.921, 9.625], [1.434, 4.18, 0.481], [5.081, 9.888, 6.244], [3.757, 1.814, 1.638], [6.458, 9.128, 8.923], [4.272, 8.307, 0.256], [3.35, 8.342, 3.387], [9.288, 9.448, 10.46], [7.281, 8.128, 2.22]], "W": [[0.262, 6.664, 2.277], [10.64, 11.025, 7.403], [8.493, 3.25, 11.007], [7.21, 7.636, 5.444], [5.58, 2.192, 6.689], [4.857, 5.07, 9.08]]}}, "structure_relaxed_by_dft": {"cubic_cell_side_angstrom": 11.052, "positions_angstrom": {"In": [[6.683, 2.914, 3.213], [6.332, 0.165, 0.582], [1.167, 10.137, 0.773], [10.486, 8.894, 4.429]], "O": [[1.771, 6.511, 3.308], [7.441, 10.3, 10.217], [1.533, 2.454, 8.44], [9.943, 9.844, 6.22], [9.056, 2.943, 9.275], [0.582, 4.504, 2.349], [7.753, 10.157, 2.4], [8.2, 1.486, 0.82], [8.613, 7.938, 0.703], [6.978, 9.617, 5.292], [10.663, 10.833, 3.641], [2.825, 2.525, 3.261], [9.811, 6.045, 2.964], [1.859, 1.054, 5.466], [5.937, 7.655, 10.163], [1.507, 4.975, 9.648], [10.553, 1.656, 6.808], [4.164, 3.469, 9.509], [6.633, 5.379, 9.045], [4.561, 9.705, 4.2], [7.085, 2.023, 7.406], [3.347, 9.191, 6.978], [0.231, 7.019, 5.531], [9.735, 10.824, 8.924], [4.448, 9.568, 9.68], [3.992, 6.076, 7.829], [8.303, 8.066, 9.139], [6.202, 7.558, 3.805], [4.563, 1.068, 10.979], [1.228, 10.555, 7.663], [8.381, 3.7, 2.217], [6.061, 8.106, 6.944], [0.243, 4.246, 7.061], [8.672, 7.205, 6.421], [5.166, 3.988, 7.251], [2.408, 2.457, 0.221], [3.631, 7.065, 5.176], [10.242, 5.877, 8.615], [5.402, 0.725, 5.412], [2.114, 0.457, 2.075], [5.264, 3.355, 1.748], [5.713, 9.247, 1.327], [4.434, 5.767, 10.711], [2.784, 4.28, 5.678], [5.478, 0.927, 2.443], [7.877, 1.268, 3.789], [6.503, 5.931, 5.653], [1.739, 8.994, 4.518], [10.175, 10.629, 0.788], [10.56, 2.089, 2.631], [4.367, 5.052, 3.689], [5.978, 10.641, 7.771], [6.809, 3.35, 10.661], [2.765, 9.031, 1.523], [8.85, 5.079, 10.982], [1.325, 7.896, 7.928], [4.239, 7.163, 1.976], [0.046, 8.423, 2.325], [2.132, 10.976, 10.04], [2.574, 7.819, 10.141], [6.709, 6.224, 1.333], [4.106, 1.54, 7.695], [0.684, 3.342, 4.531], [2.925, 4.759, 1.603], [0.094, 8.703, 10.266], [10.805, 3.288, 10.946], [8.569, 8.043, 3.985], [9.177, 4.559, 5.154], [5.755, 3.214, 5.056], [0.461, 6.274, 0.505]], "Sn": [[2.582, 9.416, 8.839], [2.38, 4.447, 3.621], [1.435, 2.76, 6.388], [4.89, 5.312, 1.676], [4.641, 5.22, 5.694], [9.973, 3.899, 3.457], [9.257, 0.558, 2.354], [7.623, 6.556, 10.467], [10.922, 3.765, 8.973], [3.166, 1.681, 9.529], [10.049, 5.753, 6.494], [2.043, 7.795, 6.102], [1.134, 1.244, 3.634], [6.404, 10.862, 3.823], [0.764, 6.899, 9.59], [1.425, 4.171, 0.48], [5.062, 9.854, 6.221], [3.752, 1.806, 1.644], [6.444, 9.103, 8.879], [4.263, 8.261, 0.234], [3.334, 8.316, 3.366], [9.27, 9.437, 10.423], [7.268, 8.092, 2.201]], "W": [[0.248, 6.659, 2.261], [10.603, 11.019, 7.383], [8.472, 3.25, 11.013], [7.199, 7.616, 5.424], [5.564, 2.18, 6.681], [4.837, 5.069, 9.057]]}}, "run_times": ["r²SCAN response to a field in our DFT code, 4 runs (98 to 103 atoms): 29 to 32 s each on one H100."]}